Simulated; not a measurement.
{"formula": "LaPtTe", "space_group": "C2/m", "property": "electric field gradients and quadrupole couplings", "method": {"name": "r²SCAN+rVV10", "program": "dft", "known_error": "In our tests on 74 crystals, 83 quadrupole couplings of various elements lay typically 10% from the measured ones, and within 25% four times in five, though small ones can be far off."}, "notes": ["The gradients are for atoms at rest. Vzz is the tensor's principal value of largest size. A coupling is the size of eQVzz/h, for the isotope's tabulated quadrupole moment Q (Stone, IAEA, INDC(NDS)-0833, 2021).", "Spin–orbit coupling is left out, which can move the gradients at and beside Pt and Te. In our tests it moved some heavy elements' by next to nothing, and Bi's in Bi₂Se₃ by over half."], "caution": "Some of these results are doubtful; see the notes after them.", "structure": {"cell": {"a": 11.304, "b": 4.4, "c": 6.724, "beta": 95.54}, "sites": [["La", "4i", 0.1221, 0, 0.1928], ["Pt", "4i", 0.4228, 0, 0.1364], ["Te", "4i", 0.1618, 0, 0.6901]], "relaxed_in": "r²SCAN+rVV10", "starting_structure": "a calculated one from the Alexandria database"}, "values": {"sites": {"La": {"Vzz_1e21_V_per_m2": 5.52, "asymmetry": 0.59, "Vzz_axis": "at 54° to its shortest bond (to Pt)", "isotope": "139La", "quadrupole_coupling_size_MHz": 27.5, "highest_NQR_line_MHz": 5.68}, "Pt": {"Vzz_1e21_V_per_m2": null}, "Te": {"Vzz_1e21_V_per_m2": -16.6, "asymmetry": 0.84}}}, "ground_state": {"method": "r²SCAN+rVV10", "program": "dft", "energy_above_hull_meV_per_atom": 116, "magnetic_order": "none"}, "notes_on_the_results": {"notes": ["In 10²¹ V/m², Vzz comes out as +51.4 (asymmetry 0.22) at Pt. That isn't given as a value, since this run lacks the harder PAW data that we use for that element.", "At Te, a coarser mesh of k-points may change the gradient by up to a quarter, or by 0.04 × 10²¹ V/m² where it is small.", "Where the asymmetry is near 1, Vzz's sign and axis say little.", "The remaining notes are on the crystal's structure and ground state.", "The ground state's bands, in r²SCAN+rVV10, touch or overlap only slightly, and that functional can close a real gap."]}, "run_times": {"this_property": ["r²SCAN+rVV10 single point with electric field gradients, 2 runs (6 atoms): 20 s (1,120 k-points) and 36 s (2,400 k-points) on 16 vCPUs (Intel Xeon)."]}}